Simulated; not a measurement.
{"reaction": "Sr(OMe)2 → SrH(OMe) + HCHO", "what": "β-Hydride elimination from OMe in dimethoxostrontium, in the gas", "ligands": {"OMe": "methoxo"}, "about": "Each species is calculated as one uncharged molecule in vacuum, in its lowest form found, whatever its form in a real solid, liquid or vapour. Molecules are chosen to fill series, and some have never been made.", "series": ["β-Hydride elimination from OMe in M(OMe)2, in the gas", "β-Hydride elimination from X in SrX2, in the gas"], "method": {"program": "The DFT code, in Gaussian basis sets, with all electrons and scalar relativity (X2C).", "structures": "Shapes, conformers and spins were searched with the learned potential OrbMol-v2. The lowest few of each spin were then relaxed in PBE0-D3(BJ), which also gave the harmonic vibrations. That used x2c-TZVPPall on C and H, and the energies' basis on other atoms.", "energies": "Single points on those structures, each with a search for lower electronic states, in x2c-TZVPPall (quadruple zeta from K on) with added diffuse functions, and with no counterpoise correction. Open shells are unrestricted, and so is a singlet where that lowers it. Each species has the spin that is lowest in ωB97M-V, which is the main method. ωB97M(2) is a double hybrid.", "CCSD(T)": "On restricted Hartree–Fock orbitals, in x2c-TZVPPall, plus MP2's change on going to x2c-QZVPPall with added diffuse functions. Hf to Hg instead have cc-pwCVTZ-PP and cc-pwCVQZ-PP, with core potentials. The valence is correlated, with any shells just under it, and the rest is frozen. It isn't extrapolated to a complete basis.", "thermal_terms": "An ideal gas at 1 bar, of rigid rotors with PBE0-D3(BJ)'s unscaled harmonic vibrations. The entropy of modes under about 100 cm⁻¹ is damped by Grimme's formula. Only one conformer counts, so entropies and free energies of floppy molecules are rough. All the methods share these terms, and the spin–orbit shift.", "charges_and_bond_orders": "Intrinsic charges and spin populations come from the DFT code's own form of intrinsic atomic orbitals, and bond orders are Wiberg–Mayer indices in similar orbitals.", "spin_orbit_coupling": "Its shift is that of self-consistent two-component PBE0, in a triple-zeta basis with spin–orbit core potentials on heavy atoms. A light degenerate radical has its first-order lowering instead, and a free F, Cl or Br atom has its hydride's shift plus that lowering (an atom's from the DFT code's built-in PBE atom)."}, "check_against_measurements": "This kind of step is unchecked, as the check had no such case. On 16 measured enthalpies of reductive elimination (of H2, CH4, SiH4 or a halogen, mostly from groups 13 and 14), ωB97M-V is off by a mean of 11 kJ/mol (3.7%), and passes the marks that were set beforehand.", "check_of_the_search": "Of 139 random reactions that were searched again, with 2.5 times the effort and other random starts, 0 of 263 species and 2 of 32 saddles came out over 4 kJ/mol lower. The largest fall in a barrier was 41 kJ/mol (13%). The reaction enthalpies moved by a mean of 0.1 kJ/mol (0.04%). That leaves out 1 whose repeat hadn't ended.", "products_less_reactants": {"enthalpy_at_298_K_kJ_per_mol": {"ωB97M-V": 240.0, "PBE0-D3(BJ)": 252.7, "r²SCAN-D4": 254.3, "ωB97M(2)": 244.4, "CCSD(T)": 245.8}, "agreement": "The 5 values agree on its sign. They span 14 kJ/mol, or 6% of ωB97M-V's.", "its_parts_kJ_per_mol": {"ωB97M-V electronic energy": 264.4, "spin–orbit shift": 0.0, "PBE0-D3(BJ) zero-point energy": -26.8, "heating to 298 K": 2.4}, "PBE0-D3(BJ)_entropy_at_298_K_J_per_mol_K": 149, "ωB97M-V_Gibbs_energy_at_1_bar_kJ_per_mol": {"298 K": 196, "500 K": 163, "700 K": 130}, "D3(BJ)_dispersion's_part_of_PBE0's_value_kJ_per_mol": 3.5}, "barrier": {"path": "One step, in the reactant's spin, in which a hydrogen moves from the ligand's β carbon to the centre, through a four-membered ring. No other mechanism was searched, and one may be faster.", "no_result": "In 48 tries the learned potential OrbMol-v2 found no saddle point that joins these reactants and products. That doesn't show that there is none."}, "species": [{"species": "Sr(OMe)2", "name": "dimethoxostrontium", "formula": "C2H6O2Sr", "spin": "singlet", "starts_relaxed": {"by the learned potential": 32, "by DFT, until clearly higher": 1}, "in_PBE0-D3(BJ)": {"bonds_to_the_centre": [{"ligand": "OMe", "count": 2, "distances_Å": {"Sr–O": 2.15}, "bond_order": 0.32, "relaxed_force_constant_N_per_m": 198, "ligand's_intrinsic_charge_e": -0.96}], "angles_degrees": {"O–Sr–O": [139]}, "centre's_charge_e": {"intrinsic": 1.92, "Bader": 1.64}, "dipole_moment_D": 4.07, "highest_filled_level_eV": -6.17, "orbital_gap_eV": 4.84, "zero_point_energy_kJ_per_mol": 210.7, "entropy_at_298_K_J_per_mol_K": 394, "strongest_harmonic_infrared_bands_[cm⁻¹,km/mol]": [[165, 127], [398, 205], [1179, 665], [2936, 423], [2975, 374]], "atoms_Å": "Sr 0.000 0.000 0.000; C 1.663 1.905 -2.452; O 0.928 1.164 -1.551; H 2.097 2.809 -1.995; H 1.054 2.247 -3.304; H 2.503 1.334 -2.876; C 0.977 -1.396 3.082; O 0.497 -0.889 1.893; H 1.200 -0.605 3.815; H 0.256 -2.076 3.565; H 1.907 -1.970 2.948"}}, {"species": "SrH(OMe)", "name": "hydrido(methoxo)strontium", "formula": "CH4OSr", "spin": "singlet", "starts_relaxed": {"by the learned potential": 32, "by DFT, until clearly higher": 3}, "in_PBE0-D3(BJ)": {"bonds_to_the_centre": [{"ligand": "H", "count": 1, "distances_Å": {"Sr–H": 2.19}, "bond_order": 0.56, "relaxed_force_constant_N_per_m": 75, "ligand's_intrinsic_charge_e": -0.71}, {"ligand": "OMe", "count": 1, "distances_Å": {"Sr–O": 2.118}, "bond_order": 0.33, "relaxed_force_constant_N_per_m": 219, "ligand's_intrinsic_charge_e": -0.97}], "angles_degrees": {"H–Sr–O": [131]}, "centre's_charge_e": {"intrinsic": 1.67, "Bader": 1.56}, "dipole_moment_D": 5.25, "highest_filled_level_eV": -5.49, "orbital_gap_eV": 4.0, "zero_point_energy_kJ_per_mol": 113.8, "entropy_at_298_K_J_per_mol_K": 325, "strongest_harmonic_infrared_bands_[cm⁻¹,km/mol]": [[210, 340], [406, 145], [1159, 740], [2950, 185], [2994, 162]], "atoms_Å": "Sr 0.000 0.000 0.000; H 1.031 -0.234 1.918; C -1.424 -2.484 -1.999; O -0.893 -1.429 -1.282; H -0.658 -3.222 -2.279; H -2.193 -3.026 -1.429; H -1.899 -2.148 -2.933"}}, {"species": "HCHO", "name": "formaldehyde", "formula": "CH2O", "smiles": "C=O", "spin": "singlet"}], "run_times": ["search over shapes, conformers and spins, with the learned potential OrbMol-v2, 3 runs (4 to 11 atoms): 12 to 45 s each on 4 vCPUs (AMD EPYC, Intel Xeon).", "PBE0-D3(BJ) relaxations and vibrations, in the DFT code, 3 runs (4 to 11 atoms): 8 to 196 s each on 4 vCPUs (AMD EPYC).", "single points in four functionals, with PBE0's charges and bond orders, in the DFT code, 3 runs (4 to 11 atoms): 11 to 108 s each on 4 vCPUs (AMD EPYC).", "PBE0 single points without and with spin–orbit coupling, in the DFT code, 3 runs (4 to 11 atoms): 3 to 9 s each on 4 vCPUs (AMD EPYC).", "CCSD(T) in a triple-zeta basis, and MP2 in a quadruple-zeta one, in the DFT code (11 atoms): 72 s on 16 vCPUs (AMD EPYC).", "CCSD(T) in a triple-zeta basis, and MP2 in a quadruple-zeta one, in the DFT code (7 atoms): 33 s on 8 vCPUs (AMD EPYC).", "CCSD(T) in a triple-zeta basis, and MP2 in a quadruple-zeta one, in the DFT code (4 atoms): 4 s on 4 vCPUs (AMD EPYC).", "search for the saddle point, with the learned potential OrbMol-v2 (11 atoms): 244 s on 4 vCPUs (AMD EPYC)."]}